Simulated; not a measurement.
{"formula": "CaMnSi2O6", "space_group": "C2/c", "property": "magnetic ground state among collinear orders", "method": {"name": "r²SCAN+U (U = 1.7 eV on Mn)", "program": "dft", "known_error": "On oxides and halides with a U in our tests, it told rightly whether a magnet has a net moment or is an antiferromagnet in 158 of 184, missed measured ordered moments by 0.3 μB on average, and gave an order to 10 of 11 that really have none."}, "notes": ["The moments are spins alone, and a site's is that within a sphere whose radius is about 0.4 of its atom's shortest bond.", "In our tests on oxides of divalent Mn or Ni, the gap in r²SCAN with a U was mostly too narrow, by up to 1.8 eV."], "caution": "Some of these results are doubtful; see the notes after them.", "values": {"magnetic_order": "antiferromagnetic", "kind_of_order_is_decided_in_this_method": true, "net_moment_μB_per_formula_unit": 0.0, "site_moments_μB": {"Mn": [4.22, -4.22]}, "list_of_orders": [{"order": "the ground state's order (spins opposed in all of the Mn–Mn pairs at 3.16 Å, all at 5.74 Å and none at 6.75 Å)", "energy_meV_per_magnetic_atom": -7.9}, {"order": "spins opposed in all of the Mn–Mn pairs at 3.16 Å, half at 5.74 Å and half at 6.75 Å", "energy_meV_per_magnetic_atom": -7.7}, {"order": "spins opposed in all of the Mn–Mn pairs at 3.16 Å, none at 5.74 Å and all at 6.75 Å", "energy_meV_per_magnetic_atom": -7.5}, {"order": "spins opposed in half of the Mn–Mn pairs at 3.16 Å, all at 5.74 Å and half at 6.75 Å", "energy_meV_per_magnetic_atom": -4.9}, {"order": "parallel spins", "energy_meV_per_magnetic_atom": 0}]}, "structure": {"cell": {"a": 9.952, "b": 9.127, "c": 5.287, "beta": 105.08}, "sites": [["Ca", "4e", 0, 0.1987, 0.25], ["Mn", "4e", 0, 0.5951, 0.25], ["Si", "8f", 0.2125, 0.092, 0.7619], ["O", "8f", 0.1206, 0.4067, 0.1548], ["O", "8f", 0.1367, 0.2434, 0.6703], ["O", "8f", 0.1519, 0.0191, 0.0012]], "relaxed_in": "r²SCAN+U (U = 1.7 eV on Mn)", "starting_structure": "a measured one from the Crystallography Open Database"}, "ground_state": {"method": "r²SCAN+U", "program": "dft", "energy_above_hull_meV_per_atom": 0}, "notes_on_the_results": {"notes": ["By their coarse meshes of k-points, the list's energies can be several meV off.", "Spins are opposed in all of the Mn–Mn pairs at 3.16 Å. The spins form alternating (001) layers, 2.6 Å apart.", "This is the lowest state found from ten collinear starts. The list's distances and energies, per Mn, are from rougher runs with fewer k-points, on the structure relaxed from parallel spins. With the full k-points, and relaxed only where that promised a gain, this state lies 7.9 meV per Mn below parallel spins. The list leaves out further states, from −4.8 up."]}}